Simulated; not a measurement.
{"formula": "KNaSe3", "space_group": "Cmc2_1", "property": "relaxed structure and formation energy", "method": {"name": "r²SCAN+rVV10", "program": "dft"}, "notes": ["The hull is built from a list of measured and predicted phases of these elements, in the same method. Most of those were relaxed by a learned potential and then loosely by DFT, which in a few left the potential's cell as it was.", "A label such as Se1 counts that element's sites, in the structure's order.", "The formation energy is relative to bcc K, bcc Na and trigonal Se."], "caution": "Some of these results are doubtful; see the notes after them.", "values": {"formation_energy_eV_per_atom": -0.862, "energy_above_hull_meV_per_atom": 21, "cohesive_energy_eV_per_atom": 2.89, "band_gap_eV": 1.05, "gap_is_direct": false, "least_direct_gap_eV": 1.25, "density_g_per_cm3": 3.67, "volume_Å3_per_atom": 27.07, "magnetic_order": "none", "dimensions_of_bonding": 3, "is_polar": true, "nearest_neighbours_Å": {"Se–Se": 2.39, "Na–Se": 2.99, "K–Se": 3.24}, "neighbours": {"K": "8 Se at 3.24 to 3.74 Å and 1 Na at 3.48 Å [2 more Se at 4.13 Å]", "Na": "8 Se at 2.99 to 3.38 Å", "Se1": "2 Se at 2.39 Å (100° apart), 2 Na at 2.99 and 3.31 Å and 2 K at 3.38 and 3.74 Å", "Se2": "1 Se at 2.39 Å, 3 Na (1 at 3.13, 1 at 3.28 and 1 at 3.38 Å) and 3 K (1 at 3.24, 1 at 3.31 and 1 at 3.32 Å)"}, "shortest_distances_of_other_pairs_Å": {"K–K": 3.99}, "lowest_mixture_of_other_formulas": [{"formula": "K2Se3", "space_group": "Cmc2_1", "share_of_atoms": 0.5, "formation_energy_eV_per_atom": -0.957, "structure_is_from": "the Materials Project"}, {"formula": "Na2Se3", "space_group": "Pnma", "share_of_atoms": 0.5, "formation_energy_eV_per_atom": -0.809, "structure_is_by_analogy": true}], "energy_above_that_mixture_meV_per_atom": 21}, "structure": {"cell": {"a": 7.593, "b": 9.609, "c": 7.421}, "sites": [["K", "4a", 0, 0.0769, 0], ["Na", "4a", 0, 0.3975, 0.2177], ["Se", "4a", 0, 0.2962, 0.6442], ["Se", "8b", 0.2422, 0.3368, 0.8442]], "relaxed_in": "r²SCAN+rVV10", "before_relaxation": {"source": "a calculated one, made by putting other elements into a structure from the Materials Project or the Crystallography Open Database and relaxing it with the learned potential PET-OMat", "space_group": "Cmc2_1", "cell": {"a": 7.666, "b": 9.909, "c": 7.689}, "sites": [["K", "4a", 0, 0.0623, 0], ["Na", "4a", 0, 0.3865, 0.1637], ["Se", "4a", 0, 0.3097, 0.6422], ["Se", "8b", 0.2466, 0.3154, 0.839]]}}, "notes_on_the_results": {"notes": ["DFT reaches this structure both by itself and after a learned potential has taken the relaxation's first steps. No distortion of lower symmetry was looked for, except any that an order of spins or orbitals brings, so the crystal may be unstable against one.", "The crystal's relaxation moved far from the starting structure.", "Through its 8 Se, Na shares faces with 2 Na, and corners with 8 Na. That count leaves out K.", "Another structure of this formula, one from Alexandria in space group Pnna, lies 32 meV per atom above the crystal.", "No moments survive from a start with parallel spins.", "The band gap is indirect, from the zone-boundary point k = (0.5, 0.5, 0) to the zone-boundary point k = (0, 1, 0). The least direct gap lies at the zone-boundary point k = (0, 1, 0). Here k is in the reciprocal axes of the conventional cell.", "At its size, the gap in r²SCAN+rVV10 is typically 20 to 40% too narrow, by our tests, and can be under half the real one."], "on_the_method": {"known_error": "On compounds with a large volume per atom in our tests, it missed measured formation enthalpies by 0.06 eV per atom and volumes by 1.7% on average. Its competing phases and elements may have used any of our builds. Put on one zero, their energies agreed within 0.13 meV per atom in nine of ten, but about one magnetic run in fifty ended in another state."}}, "run_times": {"relaxation_and_ground_state": ["The learned potential PET-MAD, first guess at the structure, which DFT may not use (10 atoms): 12 s on 4 vCPUs (Intel Xeon).", "r²SCAN+rVV10 single point, 3 runs (10 atoms): from 10 s (144 k-points) to 31 s (36 k-points, spin-polarised) on 4 vCPUs, summing to 58 s.", "r²SCAN+rVV10 relaxation, 2 runs (10 atoms): 4 s (60 k-points, 2 steps) and 22 s (72 k-points, 13 steps) on 16 vCPUs.", "r²SCAN+rVV10 relaxation (10 atoms, 36 k-points, 8 steps): 14 s on 4 vCPUs (AMD EPYC).", "r²SCAN+rVV10 single point with band energies (10 atoms, 36 k-points, bands at 54 k-points): 5 s on 16 vCPUs (AMD EPYC).", "r²SCAN+rVV10 single point with band energies, 2 runs (10 atoms, 36 k-points): 6 s (bands at 10 k-points) and 10 s (bands at 27 k-points) on 4 vCPUs (AMD EPYC).", "Together these used 15 vCPU-minutes."]}}